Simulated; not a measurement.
{"formula": "Ag2MgSiSe3S", "space_group": "Cm", "property": "second-order optical susceptibility", "method": {"name": "r²SCAN perturbation theory to third order, for the electrons at low frequency with the ions held", "program": "The DFT code, with our own scripts for the figures over directions", "known_error": "In our tests on CdTe, ZnGeP₂, GaAs and ZnO, whose gaps in r²SCAN are under 1.5 eV, the largest entries were 1.2, 1.2, 1.35 and 3.2 times those measured with infrared light (ZnO's by Zu et al., arXiv:2304.14532), and a smaller entry was far rougher."}, "notes": ["The response has local fields but no excitons, and keeps r²SCAN's own gap, which is about 1.4 eV on its k-mesh, though a mesh can miss the band edges.", "d is half of χ⁽²⁾, in Voigt's notation with x along a, y along b and z normal to both. Symmetry, and Kleinman's at low frequency, gives the entries that aren't listed, and all change sign in the inverted crystal.", "A powder's d is Kurtz and Perry's root mean square over orientations, which ignores phase matching. The largest d is a size, without its sign.", "The remaining notes are on the crystal's structure and ground state.", "r²SCAN puts Cu's and Ag's filled d levels too high, so such a compound's gap is typically 0.6 to 1.1 eV too narrow, and can close."], "values": {"powder_d_pm_per_V": 6.44, "largest_d_with_pump_and_harmonic_polarised_alike_pm_per_V": 9.28, "light_polarised_for_that_d": "at θ = 55° from z and φ = 97° from x", "d_pm_per_V": {"d32": 7.89, "d31": -6.44, "d13": -2.84, "d11": 2.51, "d12": -1.23, "d33": -0.57}, "refractive_indices_for_light_polarised": {"at θ = 84° from z and φ = 180° from x": 2.383, "along b": 2.411, "at θ = 6° from z and φ = 0° from x": 2.54}, "miller_ratio_pm_per_V": 0.052}, "structure": {"cell": {"a": 7.998, "b": 8.095, "c": 7.183, "beta": 123.52}, "sites": [["Ag", "4b", 0, 0.2327, 0], ["Mg", "2a", 0.4898, 0, 0.482], ["Si", "2a", 1.0006, 0, 0.4858], ["Se", "2a", 0.6573, 0, 0.2548], ["Se", "4b", 0.1082, 0.2273, 0.7121], ["S", "2a", 0.1167, 0, 0.2787]], "relaxed_in": "r²SCAN", "starting_structure": "a calculated one from the Open Quantum Materials Database"}, "ground_state": {"method": "r²SCAN", "program": "dft", "energy_above_hull_meV_per_atom": 53, "magnetic_order": "none"}, "notes_on_the_results": {"notes": ["Miller's ratio is the powder's d over the cube of the mean linear susceptibility. The run bounds its own numerical error at 0.08 pm/V in an entry of d."]}, "run_times": {"this_property": ["r²SCAN DFPT Raman tensors and χ⁽²⁾ with their ground state (8 atoms, 4×4×4 k-mesh, 448-point k-mesh for the density and further k-points of its own for the field's response): 8.8 min on 16 vCPUs (AMD EPYC)."]}}